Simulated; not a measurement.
{"formula": "La2IrSn2", "space_group": "C2/m", "property": "Mössbauer parameters", "of": {"nucleus": "193Ir"}, "method": {"name": "r²SCAN", "program": "dft", "known_error": "These runs use's own PAW data, which differ from the ground state's."}, "notes": ["Spin–orbit coupling is left out, which can move the gradients at and beside Ir and Sn. In our tests it moved some heavy elements' by next to nothing, and Bi's in Bi₂Se₃ by over half.", "The line was fitted to shifts from −2.26 to +0.26 mm/s, so one outside that range may be further off."], "values": {"sites": {"Ir": {"isomer_shift_mm_per_s": 0.34, "quadrupole_splitting_mm_per_s": 2.4, "Vzz_1e21_V_per_m2": 15.5, "asymmetry": 0.12, "Vzz_axis": "towards a neighbouring Sn"}}}, "structure": {"cell": {"a": 11.556, "b": 4.624, "c": 11.407, "beta": 116.37}, "sites": [["La", "4i", 0.0015, 0, 0.1676], ["La", "4i", 0.1927, 0, 0.6291], ["Ir", "4i", 0.2736, 0, 0.1722], ["Sn", "4i", 0.3347, 0, 0.9521], ["Sn", "4i", 0.4833, 0, 0.6206]], "relaxed_in": "r²SCAN", "starting_structure": "a calculated one from the Alexandria database"}, "ground_state": {"method": "r²SCAN", "program": "dft", "energy_above_hull_meV_per_atom": 19, "magnetic_order": "none"}, "notes_on_the_results": {"notes": ["The parameters are for atoms at rest. Velocities are for the γ ray of 73 keV. The splitting has the sign of eQVzz, for the ground level's tabulated quadrupole moment Q of +751 mb (Stone, IAEA, INDC(NDS)-0833, 2021).", "By Löwdin's projections in the DFT code, Ir's d orbitals hold 8.10 electrons, and dxy + dx²−y² − (dxz + dyz)/2 − dz² is −0.02, with z along the axis of Vzz. These counts move charge from anions to cations, so they compare only between sites with like neighbours, and to about 0.03 electron. A positive imbalance makes Vzz more positive, but uneven p orbitals, which aren't counted, often outweigh it.", "The isomer shift is against Ir metal, from the density at the nucleus by a straight line that is fitted to the measured shifts of 7 sites. So few sites make the known error itself unsure, and five of them are complex ions, which we calculated in salts of our own choice."]}, "run_times": {"this_property": ["r²SCAN single point with electric field gradients (10 atoms, 1,512 k-points): 70 s on 16 vCPUs (Intel Xeon).", "r²SCAN single point with electric field gradients on a coarser k-mesh as a check (10 atoms, 800 k-points): 1.8 min on 4 vCPUs (Intel Xeon).", "r²SCAN single point (10 atoms, 384 k-points): 29 s on 16 vCPUs (AMD EPYC).", "Together these used 34 vCPU-minutes."]}}